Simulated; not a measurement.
{"material": "amorphous Si₈₉Ti₁₁ oxide", "family": "silicate glasses and oxynitrides", "design": {"base": "Si", "second": "Ti", "second_percent": 11, "third": null, "third_percent": 0, "fourth": null, "fourth_percent": 0, "nitrogen": 0}, "nominal_atomic_percent": {"O": 66.67, "Si": 29.67, "Ti": 3.67}, "method": "One cell of this glass, which learned potentials quenched from the melt and DFT then relaxed. One cell's values scatter about the glass's. Springs kept the hot anions from pairing. So fast a quench leaves more disorder than a real glass has, and the composition may really crystallise or unmix. VASP then calculated the cells in r²SCAN+rVV10 at one k-point, without spin. A cell counts as relaxed if no force is over 0.15 eV/Å. A learned potential proposes how the ions follow a strain or a field, and directions in which it slides are pinned. That can leave one cell's modulus a fifth too high. The moduli are Voigt's averages, an upper bound. Neighbours are counted within 1.32 times the cation's usual distance to its three nearest anions, and their means are over the cations. The mean bond length averages each kind of bond's median. The formation energy is from the elements' crystals and molecules, whose runs had their own cutoff and k-meshes, with no correction. The electrons' responses are plain r²SCAN's. The spectrum is of independent electrons on a finer mesh, with the empty bands raised by HSE06's shift. Tauc's line is fitted where α is 30,000 to 100,000 per cm, and no gap is given where it ends well below the cells' lowest transitions. The index is at 633 nm, from ε∞ in a finite field, with that spectrum's dispersion.", "check_against_measurements": {"summary": "Against measurements on dense films and bulk glasses of oxides and oxynitrides, this method's mean error, and its root-mean-square error in a change, were: density 1% low and 5% (45 cases); Young's modulus 18% low and 21% (29 cases); index 1% high and 3% (34 cases); dielectric constant κ 3% low and 37% (76 cases); Tauc gap 13% low and 23% (31 cases, and 1 with no value). Over amorphous materials of all sorts, they were 1% high and 2% for 50 bond lengths, and 1% high and 13% for 53 coordination numbers. No formation energy or thermal conductivity was compared.", "properties": {"density": {"bar": "met", "least_change_taken_as_resolved": "12%"}, "Young's modulus": {"bar": "missed, with an error in a change of 21% (23% among films), against a bar of 11% and 64% for predicting no change", "least_change_taken_as_resolved": "26%"}, "refractive index": {"bar": "missed, with an error in a change of 4.1% among films, against a bar of 3.5% and 19% for predicting no change", "least_change_taken_as_resolved": "7%"}, "dielectric constant κ": {"bar": "missed, with an error in a change of 37% (45% among films), against a bar of 15% and 90% for predicting no change", "least_change_taken_as_resolved": "57%"}, "Tauc gap": {"bar": "missed, with an error in a change of 23%, against a bar of 9% and 39% for predicting no change", "least_change_taken_as_resolved": "26%"}, "mean bond length": {"bar": "missed, with an error in a change of 2.7% among films, against a bar of 2% and 22% for predicting no change", "least_change_taken_as_resolved": "4%"}, "mean coordination number": {"bar": "missed, with an error in a change of 13% (15% among films), against a bar of 10% and 69% for predicting no change", "least_change_taken_as_resolved": "17%"}}}, "atoms_in_the_cell": {"O": 66, "Si": 30, "Ti": 3}, "density_g_per_cm3": 2.39, "youngs_modulus_gpa": 59.638, "mean_coordination": 4.0, "mean_bond_length_angstrom": 1.641, "formation_energy_ev_per_atom": -2.951, "static_dielectric_constant": 4.431, "refractive_index": 1.54, "bulk_modulus_gpa": 34.802, "shear_modulus_gpa": 24.555, "electronic_dielectric_constant": 2.334, "hse06_gap_between_levels_at_gamma_ev": 5.356, "failures": [], "structure_from_the_learned_potential": {"cubic_cell_side_angstrom": 11.273, "positions_angstrom": {"O": [[2.492, 10.895, 5.443], [5.513, 7.02, 9.224], [3.997, 1.288, 6.198], [0.105, 6.011, 3.781], [3.418, 2.474, 1.155], [2.672, 4.922, 1.259], [9.193, 9.356, 10.847], [0.329, 9.236, 6.29], [4.088, 9.223, 2.863], [7.018, 1.774, 2.287], [5.366, 4.055, 0.803], [3.276, 7.35, 1.209], [5.988, 6.711, 2.502], [3.648, 4.159, 10.257], [7.532, 4.139, 3.077], [1.759, 6.476, 10.544], [5.923, 7.677, 5.959], [7.75, 10.717, 3.208], [1.404, 2.035, 5.844], [5.535, 10.952, 1.558], [3.008, 5.756, 8.251], [10.528, 3.231, 5.205], [4.876, 4.047, 7.901], [10.026, 10.42, 2.002], [9.52, 1.411, 6.759], [5.11, 10.128, 5.502], [9.143, 6.304, 2.207], [0.576, 6.797, 1.464], [2.908, 6.56, 3.766], [6.47, 9.191, 10.337], [1.961, 0.576, 7.935], [4.259, 0.479, 3.618], [0.832, 1.983, 1.009], [8.06, 7.219, 9.741], [7.95, 3.598, 0.622], [7.043, 5.674, 7.604], [6.816, 4.928, 10.051], [10.109, 11.235, 8.727], [3.735, 8.636, 9.878], [8.99, 2.212, 9.612], [1.334, 6.947, 5.836], [6.425, 2.358, 10.13], [3.276, 8.506, 6.478], [10.384, 0.485, 11.14], [9.267, 7.685, 6.249], [8.076, 2.568, 4.951], [8.279, 5.367, 5.188], [8.997, 10.111, 6.663], [0.284, 2.12, 9.369], [7.923, 0.002, 0.644], [7.626, 7.996, 1.077], [0.873, 2.714, 3.337], [7.556, 0.529, 8.276], [9.63, 2.419, 2.23], [10.991, 4.431, 1.658], [9.892, 9.4, 4.334], [7.809, 7.719, 3.895], [1.726, 4.501, 5.072], [9.852, 0.713, 4.269], [1.432, 8.099, 8.245], [7.282, 3.07, 7.746], [5.359, 9.321, 7.943], [2.48, 3.047, 8.337], [2.816, 11.259, 1.471], [6.131, 4.133, 5.59], [2.471, 1.18, 10.407]], "Si": [[9.418, 10.665, 0.522], [2.325, 1.365, 0.74], [6.584, 3.709, 11.057], [3.761, 3.928, 0.569], [1.558, 6.033, 4.548], [9.525, 1.957, 5.262], [11.206, 2.872, 2.036], [7.005, 0.198, 1.957], [7.514, 2.021, 8.952], [4.901, 8.833, 6.46], [7.637, 7.081, 2.412], [5.269, 8.635, 9.397], [3.48, 4.275, 8.659], [2.386, 0.934, 6.427], [9.369, 10.645, 3.473], [1.816, 1.748, 9.05], [2.02, 6.377, 0.851], [7.493, 4.05, 4.69], [10.274, 1.231, 9.72], [10.025, 9.084, 5.914], [4.122, 10.769, 2.33], [6.295, 4.217, 7.203], [6.913, 6.228, 9.149], [10.737, 5.918, 2.29], [7.849, 8.447, 10.818], [8.993, 0.13, 7.582], [4.08, 0.024, 5.141], [1.633, 8.292, 6.649], [0.843, 3.172, 4.878], [8.089, 2.966, 2.088]], "Ti": [[4.217, 7.405, 2.724], [7.707, 7.048, 5.568], [2.645, 7.263, 9.229]]}}, "structure_relaxed_by_dft": {"cubic_cell_side_angstrom": 11.237, "positions_angstrom": {"O": [[2.517, 10.847, 5.373], [5.509, 7.008, 9.201], [4.012, 1.284, 6.158], [0.108, 5.956, 3.788], [3.423, 2.474, 1.133], [2.658, 4.921, 1.279], [9.22, 9.281, 10.827], [0.305, 9.258, 6.279], [4.065, 9.201, 2.888], [6.998, 1.75, 2.251], [5.361, 4.078, 0.808], [3.304, 7.344, 1.219], [5.961, 6.684, 2.53], [3.631, 4.195, 10.23], [7.49, 4.126, 3.05], [1.755, 6.482, 10.531], [5.874, 7.608, 5.959], [7.734, 10.651, 3.169], [1.397, 2.001, 5.808], [5.533, 10.879, 1.508], [2.966, 5.777, 8.217], [10.48, 3.207, 5.202], [4.846, 4.077, 7.874], [10.037, 10.378, 1.996], [9.45, 1.386, 6.741], [5.124, 10.077, 5.479], [9.116, 6.302, 2.23], [0.594, 6.821, 1.505], [2.891, 6.535, 3.777], [6.483, 9.171, 10.312], [1.999, 0.55, 7.887], [4.315, 0.49, 3.583], [0.837, 1.991, 1.008], [8.062, 7.185, 9.711], [7.941, 3.583, 0.601], [7.034, 5.666, 7.561], [6.799, 4.901, 9.995], [10.005, 11.139, 8.686], [3.733, 8.625, 9.864], [8.931, 2.16, 9.577], [1.308, 6.97, 5.83], [6.369, 2.344, 10.106], [3.257, 8.5, 6.52], [10.403, 0.461, 11.079], [9.243, 7.631, 6.262], [8.026, 2.54, 4.915], [8.26, 5.332, 5.17], [8.894, 10.059, 6.596], [0.261, 2.068, 9.252], [7.942, 11.226, 0.613], [7.597, 7.971, 1.09], [0.88, 2.774, 3.329], [7.459, 0.509, 8.229], [9.608, 2.417, 2.235], [10.945, 4.445, 1.621], [9.862, 9.331, 4.311], [7.768, 7.705, 3.923], [1.715, 4.498, 5.139], [9.824, 0.692, 4.255], [1.372, 8.12, 8.248], [7.238, 3.062, 7.72], [5.371, 9.304, 7.923], [2.465, 3.052, 8.314], [2.812, 11.225, 1.467], [6.088, 4.13, 5.555], [2.451, 1.178, 10.359]], "Si": [[9.44, 10.608, 0.51], [2.324, 1.365, 0.728], [6.562, 3.7, 11.018], [3.755, 3.942, 0.576], [1.547, 6.016, 4.575], [9.477, 1.934, 5.244], [11.176, 2.891, 2.022], [7.0, 0.173, 1.914], [7.448, 1.998, 8.92], [4.889, 8.797, 6.455], [7.609, 7.067, 2.435], [5.269, 8.626, 9.382], [3.448, 4.298, 8.632], [2.401, 0.914, 6.374], [9.352, 10.588, 3.456], [1.811, 1.729, 8.989], [2.027, 6.387, 0.873], [7.456, 4.029, 4.662], [10.224, 1.187, 9.655], [9.971, 9.04, 5.898], [4.128, 10.73, 2.307], [6.263, 4.216, 7.171], [6.907, 6.21, 9.112], [10.707, 5.917, 2.293], [7.853, 8.408, 10.792], [8.894, 0.1, 7.539], [4.116, 0.021, 5.1], [1.605, 8.31, 6.653], [0.835, 3.174, 4.886], [8.065, 2.951, 2.069]], "Ti": [[4.208, 7.385, 2.759], [7.676, 7.004, 5.584], [2.613, 7.283, 9.203]]}}, "run_times": ["melt and quench on the learned potential PET-MAD-S 1.6 (with VASP's single points, to correct its pressure), 4 runs (99 to 102 atoms): 4,987 to 5,962 s each on 4 vCPUs (AMD EPYC).", "r²SCAN+rVV10 relaxation in VASP, 6 runs (99 to 102 atoms): 333 to 955 s each on 16 vCPUs (AMD EPYC, Intel Xeon).", "r²SCAN response to a field in VASP, 4 runs (99 to 102 atoms): 738 to 2,007 s each on 16 vCPUs (AMD EPYC, Intel Xeon).", "r²SCAN response to a field in VASP (again, by damped steps, as the Born charges had missed their sum rule), 2 runs (99 to 102 atoms): 1,558 to 2,524 s each on 16 vCPUs (AMD EPYC).", "r²SCAN+rVV10 force constants in VASP, 4 runs (99 to 102 atoms): 476 to 760 s each on 16 vCPUs (AMD EPYC, Intel Xeon).", "r²SCAN+rVV10 elastic constants in VASP, 6 runs (99 to 102 atoms): 838 to 1,487 s each on 16 vCPUs (AMD EPYC, Intel Xeon).", "HSE06 levels in VASP, 4 runs (99 to 102 atoms): 134 to 180 s each on 16 vCPUs (AMD EPYC, Intel Xeon).", "r²SCAN optical spectrum in VASP, 4 runs (99 to 102 atoms): 474 to 661 s each on 16 vCPUs (AMD EPYC, Intel Xeon).", "melt and quench on the learned potential PET-MAD-S 1.6, 2 runs (99 atoms): 7,281 to 7,884 s each on 4 vCPUs (AMD EPYC)."]}